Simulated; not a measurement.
{"material": "amorphous La₂Hf₂O₇", "defect": "interstitial F", "method": "These results are calculated by density functional theory, in the hybrid HSE06 unless a key names another functional. The film is modelled by 6 periodic cells, with no surface, which were chosen from 8 for a low energy and a wide gap. First the learned potential PET-MAD-S 1.6 quenched them from the melt at about 80 K/ps, with springs to keep hot anions from pairing. r²SCAN then aged each by keeping whichever of over 100 local disturbances lowered it, and r²SCAN+rVV10 relaxed it to zero stress. Plain r²SCAN then relaxed its atoms once more. Each site is a random hollow of a cell. The film only relaxes about the defect, and isn't melted or annealed with it, so an impurity that was there during growth may be bonded otherwise. The search can move the defect by a bond or more, and to another place at each charge. Our plane-wave PAW DFT code relaxed each charge at fixed volume and spin, first in r²SCAN (500 eV) from distorted starts and from the neighbouring charges' structures, and then in HSE06 (450 eV) from the best of those, at Γ. Spin–orbit coupling and zero-point motion are left out. Charged cells have Kumagai and Oba's correction, and vertical levels that of Gake et al., both in our own code, with the film's dielectric constants from perturbation theory in r²SCAN, at Γ in one to three of its cells.", "known_error": "In our tests, mostly on vacancies, H and main-group guests in oxides and nitrides, a site's thermodynamic level in HSE06 moved by 0.05 eV in VASP at the same structures (root mean square), by 0.2 in a cell four times as large, and by 0.2 with 60% more starts, which moved a mean of six sites by 0.1. Most hardly moved, and a few by 1 eV or more. Those starts moved HSE06's vertical levels by 0.4 eV, and formation energies in both HSE06 and r²SCAN by 0.2, apart from two sites in Si₃N₄. Where we compared them, HSE06's gaps of such cells lay from about 1.5 eV under measured ones (SiO₂ and AlN) to about 1 over (Nb₂O₅), so whether a level near an edge is in a real film's gap isn't settled.", "check_against_measurements": "In HSE06, eleven vertical levels in amorphous oxides were 0.9 eV from measured absorption, photoemission and detrapping energies (root mean square), which misses our bar of 0.6, though an absorption also has the attraction that these leave out. The error in a change was 1.2 eV, against 2.1 for predicting none. HSE06's thermodynamic levels in two silicate glasses failed against redox potentials in melts: under 80% of pairs were in order, and changes were worse than predicting none. A melt compensates each charge and these cells don't, and the errors follow the defect's charge, by about 1 eV for each unit.", "definitions": "A level is the Fermi level at which two relaxed charges are equal in energy, whatever barrier lies between them. A vertical level keeps the atoms of its first charge, and has no attraction between electron and hole. Each method's edges are its own highest filled and lowest empty levels of the same cell with nothing added. They can be tail states, and they and the film's own traps can lie on the miscoordinated atoms that a fast quench leaves. U is the level at which a charge gains an electron less that at which it loses one. It is given only at sites where every carrier is on or beside the defect, so its mean needn't be the difference of the mean levels. A carrier counts as spread if under about half of it lies in a sphere of 15 atoms' volume. So small a cell can't hold a shallow, hydrogen-like state. A state with no unpaired electron is spin-restricted. Each method has its own state of each charge, which is the lowest that it found, except that one with a spread carrier has to be 0.7 eV lower to count, and one with a carrier trapped elsewhere 0.5 eV. Charges that weren't tried can be lower, as the film itself can trap further carriers. A bond is any contact within 0.45 Å of the covalent radii's sum that no third atom bridges at over 80°. Formation energies have the Fermi level at the method's own valence edge, and exchange atoms with F₂ molecules. They leave out what the glass itself gained, where undoing the defect shows a gain. An atom's spin or share is that in its Voronoi cell.", "charges_tried": ["0", "−1"], "site": "5 of 6", "place_angstrom": [7.45, 11.24, 4.34], "the_host_cells_atoms_by_number_of_bonds_in_r2scan": {"Hf": {"5": 2, "6": 14, "7": 4}, "La": {"5": 2, "6": 7, "7": 5, "8": 5, "9": 1}, "O": {"3": 24, "4": 44, "5": 2}}, "structure_before_relaxing_made_from_the_r2scan_host": {"lattice_angstrom": [[11.899, -0.365, -0.231], [-0.368, 11.691, 0.046], [-0.236, 0.042, 11.936]], "positions_angstrom": {"Hf1": [4.36, 4.83, 10.42], "Hf2": [-0.36, 4.42, 7.81], "Hf3": [10.73, 1.44, 4.86], "Hf4": [8.72, 1.17, 11.61], "Hf5": [6.65, 6.74, 0.29], "Hf6": [11.74, 10.72, 6.38], "Hf7": [5.4, 2.03, 7.09], "Hf8": [2.79, 7.73, 11.57], "Hf9": [5.61, 8.45, 5.95], "Hf10": [6.0, 10.25, 0.56], "Hf11": [6.5, 5.55, 7.18], "Hf12": [2.76, 11.02, 0.64], "Hf13": [8.7, 8.66, 7.18], "Hf14": [7.12, 3.21, 9.58], "Hf15": [0.74, 11.74, 2.92], "Hf16": [0.23, 8.79, 0.29], "Hf17": [10.09, 6.16, 1.78], "Hf18": [4.62, 1.49, 10.52], "Hf19": [5.5, 7.94, 9.35], "Hf20": [1.85, 5.92, 2.36], "La21": [-0.14, 8.06, 8.84], "La22": [0.71, 4.79, 11.11], "La23": [3.4, 2.8, 1.83], "La24": [7.31, 3.71, 1.19], "La25": [11.99, 7.3, 4.8], "La26": [2.93, 6.33, 7.58], "La27": [9.12, 5.72, 10.31], "La28": [10.98, 2.93, 1.85], "La29": [7.02, 1.03, 3.57], "La30": [3.44, -0.05, 5.24], "La31": [1.87, 1.81, 8.21], "La32": [3.19, 10.28, 8.99], "La33": [7.8, 8.74, 3.3], "La34": [9.36, 0.71, 7.9], "La35": [5.45, 5.25, 4.05], "La36": [9.36, 4.45, 4.96], "La37": [8.66, 9.44, 10.55], "La38": [0.07, 0.48, 10.92], "La39": [1.88, 3.38, 5.0], "La40": [3.7, 8.69, 3.12], "O41": [1.29, 7.78, 7.06], "O42": [9.64, 0.12, 10.1], "O43": [6.62, 1.69, 10.95], "O44": [0.68, 1.42, 6.04], "O45": [7.0, 8.5, 1.05], "O46": [8.78, 3.09, 10.68], "O47": [7.85, 4.75, 8.45], "O48": [10.32, 2.72, 6.73], "O49": [5.09, 5.92, 8.73], "O50": [0.65, 10.6, 4.66], "O51": [2.71, 0.61, 10.42], "O52": [10.71, 8.88, 6.57], "O53": [8.85, 2.06, 4.51], "O54": [3.42, 2.11, 6.47], "O55": [6.28, 10.62, 2.55], "O56": [11.52, 3.2, 4.21], "O57": [5.49, 9.63, 10.47], "O58": [7.5, 9.18, 5.56], "O59": [4.84, 6.54, 6.11], "O60": [4.14, 9.15, 0.79], "O61": [2.59, 5.08, 9.62], "O62": [9.22, 4.46, 2.61], "O63": [2.23, 7.07, 4.05], "O64": [4.69, 6.82, 11.15], "O65": [7.81, 10.96, 0.09], "O66": [1.83, 11.06, 7.26], "O67": [4.22, 9.64, 5.16], "O68": [-0.05, 6.1, 2.98], "O69": [11.06, 9.44, 10.42], "O70": [7.27, 1.94, 8.03], "O71": [8.5, 1.77, 1.54], "O72": [8.41, 5.88, 0.6], "O73": [2.38, 1.5, 3.67], "O74": [8.27, 10.13, 8.27], "O75": [9.85, 11.44, 5.93], "O76": [7.48, 5.72, 5.44], "O77": [6.91, 7.59, 7.59], "O78": [1.32, 3.99, 1.63], "O79": [6.42, 4.71, 10.98], "O80": [11.2, 5.35, 9.08], "O81": [2.66, 5.85, 12.44], "O82": [10.92, 1.37, 0.15], "O83": [5.02, 3.19, 9.2], "O84": [7.24, 7.44, 10.39], "O85": [5.66, 3.89, 6.37], "O86": [4.77, 9.0, 7.75], "O87": [11.01, 5.53, 6.2], "O88": [10.32, 7.76, 0.46], "O89": [5.79, 7.75, 3.93], "O90": [1.85, 9.72, 11.23], "O91": [11.32, 0.68, 3.07], "O92": [0.34, 10.52, 1.32], "O93": [1.78, 7.91, 1.48], "O94": [3.21, 4.65, 3.4], "O95": [5.77, 2.87, 2.82], "O96": [1.49, 4.3, 7.12], "O97": [9.46, 7.66, 8.78], "O98": [2.02, 0.97, 1.05], "O99": [0.25, 3.07, 9.37], "O100": [-0.05, 0.22, 8.43], "O101": [5.94, 5.64, 1.81], "O102": [0.79, 7.34, 10.96], "O103": [4.95, 0.15, 0.26], "O104": [3.96, 3.14, 11.55], "O105": [9.7, 7.32, 3.42], "O106": [10.92, 4.94, 0.22], "O107": [3.21, 7.97, 9.54], "O108": [2.75, 10.79, 2.68], "O109": [4.66, 0.71, 8.61], "O110": [5.71, 0.85, 5.55], "F111": [7.45, 11.24, 4.34]}}, "gap_in_hse06_ev": 5.45, "gap_in_r2scan_ev": 4.37, "levels": [{"charges": "0/−1", "above_valence_edge_in_hse06_ev": 0.86, "below_conduction_edge_in_hse06_ev": 4.59, "above_valence_edge_in_r2scan_ev": 0.06, "notes_on_hse06": ["Here the spin changes on the atoms beside the F, and hardly on the F itself."]}], "vertical_levels": [{"from_charge": "0", "to_charge": "−1", "above_valence_edge_in_hse06_ev": 2.69, "below_conduction_edge_in_hse06_ev": 2.76}], "states_in_hse06": [{"charge": "0", "unpaired_electrons": 1, "carriers": "on or beside the defect", "lowest_of_the_charges_tried_at_fermi_levels": "below 0.86 eV", "formation_energy_in_hse06_ev": -1.94, "formation_energy_in_r2scan_ev": -2.13, "bonds_of_the_added_F": "La at 2.28, La at 2.39 Å", "atoms_with_most_spin": [{"atom": "O55", "spin": 0.92, "from_the_added_atom_angstrom": 2.7, "bonds": "Hf at 2.20, La at 2.58, La at 2.85 Å"}], "other_minima": [{"uncorrected_energy_over_this_in_hse06_ev": -0.18, "unpaired_electrons": 1, "carriers": "some trapped elsewhere in the film"}], "unpaired_electrons_tried_in_either_method": [1], "starts": {"HSE06": 2, "r²SCAN": 15}, "largest_force_ev_per_angstrom": 0.034, "relaxed_positions_of_atoms_that_moved_over_0.15_angstrom": {"Hf10": [5.91, 10.24, 0.35], "La33": [7.93, 8.59, 3.38], "O45": [6.83, 8.59, 1.19], "O55": [5.62, 10.76, 2.47], "O105": [9.77, 7.19, 3.52], "F111": [8.16, 10.85, 3.29]}}, {"charge": "−1", "unpaired_electrons": 0, "lowest_of_the_charges_tried_at_fermi_levels": "above 0.86 eV", "formation_energy_in_hse06_ev": -1.08, "formation_energy_in_r2scan_ev": -2.07, "correction_included_in_hse06_ev": 0.03, "bonds_of_the_added_F": "Hf at 2.33, La at 2.44, La at 2.52 Å", "unpaired_electrons_tried_in_either_method": [0], "starts": {"HSE06": 2, "r²SCAN": 13}, "largest_force_ev_per_angstrom": 0.017, "relaxed_positions_of_atoms_that_moved_over_0.15_angstrom": {"Hf3": [10.53, 1.04, 4.56], "La33": [7.87, 8.93, 3.3], "La36": [9.36, 4.24, 5.03], "La39": [1.65, 3.27, 4.97], "O44": [0.51, 1.34, 5.91], "O48": [10.18, 2.83, 6.99], "O53": [8.76, 1.95, 4.69], "O55": [6.08, 10.59, 2.52], "O56": [11.28, 2.94, 4.18], "O75": [9.82, 11.34, 6.04], "O76": [7.45, 5.55, 5.43], "O91": [11.41, 0.64, 2.81], "O92": [0.46, 10.53, 1.22], "F111": [8.72, 11.2, 3.61]}}]}